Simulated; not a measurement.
{"property": "XPS core-level shifts at a defect", "host": "wurtzite ZnO", "formula": "ZnO", "space_group": "P6_3mc", "defect": "F on a site of O next to N on a site of O", "symbol": "F_O–N_O(0)", "charge": 0, "series": ["Core-level shifts of F in wurtzite ZnO", "Core-level shifts of N in wurtzite ZnO", "Core-level shifts of the host's atoms around a guest on a site of O next to N on a site of O in wurtzite ZnO"], "method": "Every value is calculated by DFT, and not measured, in the plane-wave PAW program VASP 6.6.1. The cell has 140 sites, on a lattice from r²SCAN in our DFT code, with one mean-value k-point, a cutoff of 410 eV, a finer grid for the density than usual and the PAW files F, N, O and Zn. The start is the lowest state of this charge in an earlier search of many sites, shapes and spins, in r²SCAN and HSE06. Its relaxation is in the meta-GGA r²SCAN, as a closed shell. That state's bonds, charges and core levels are used to choose at most three atoms, within 5.5 Å of the defect. On that structure, r²SCAN, the screened hybrid HSE06 and the GGA PBEsol give each one's binding energy as the difference of two total energies (ΔSCF), without and with a whole core hole. Its electron leaves the cell, the valence electrons relax, and the atoms and the other core electrons are held. The hole has no spin, and there is no spin–orbit coupling. Such an energy holds a constant of the PAW file, so only its shift is given, from a reference in the same supercell. Our own code aligns each cell with the perfect one by its far atoms' core levels, and takes out the potential of a charged defect's images, as Kumagai and Oba's point charges (Phys. Rev. B 89, 195205) in the crystal's calculated static permittivity. Bader charges are from critic2, with the smooth valence density summed in the whole density's basins, so they can differ from all-electron ones. The warm-ups start from neutral atoms' density, which in a charged cell draws a harmless warning from VASP's mixer (BRMIX).", "definitions": "A positive shift is to a higher binding energy. It's that between two peaks of one sample, with one Fermi level, in the limit of few defects. A defect that moves the Fermi level also moves all the peaks together, which isn't counted. A charged defect's own potential is counted, with no screening by free carriers or by a nearby defect of the other sign. The initial-state part is from the Kohn–Sham core level in the ground state, and the screening part is the rest, which is negative where the electrons screen the hole better than at the reference. The final state is the one that an SCF with a closed shell reached, and there are no satellites, widths or intensities. Few atoms lie beside a dilute defect, so a shift doesn't show that its peak could be seen. A small v is a vacancy.", "lab_check": "This method missed its lab check, whose mark was a mean miss of 25%. On 36 shifts of a host's atom with one or two known bonds changed, r²SCAN's mean miss was 0.63 eV, or 56% of the measured shifts' mean size (59% in HSE06 and 52% in PBEsol). Of the 34 that were measured at 0.3 eV or more, it gave 33 the right sign and 1 almost no shift, but it gave the smaller shift of Si–H in silicon the wrong sign. All are lines of O, C, Si, Ge or As, so no metal's line was checked, and none was measured at a lone defect in a bulk crystal. They are of the same bond at a surface, at an interface or in a film, where its strain, screening and charge differ. Our shift was too large in 13 of the 14 where our defect was charged (mostly O–H), and too small in 15 of the 22 where it was neutral. On 6 shifts between two forms of a guest, mostly in heavily doped or implanted samples, r²SCAN's mean miss was 2.55 eV (89%), with every sign right. Most of that miss is from two shifts in SiO₂ between forms of opposite charge, which it made about 2.5 times too large.", "known_error": "In our tests in r²SCAN, a cell about twice as large moved 35 shifts at 16 charged defects by a mean 0.02 eV (1.5% of their mean size) and at most 0.08, and 12 shifts at 6 neutral ones by a mean 0.04 eV (6%) and at most 0.15, at a deep defect in silicon. A cutoff of 600 eV with harder PAW files for the light elements moved 20 shifts by a mean 0.01 eV (0.7%). Like atoms' core levels in the perfect cells differ by up to 0.04 eV, and mostly by under 0.01, so a shift of under 0.1 eV means little. Searching 61 defects again, with three times the random moves, found a lower state at 7 of their 183 stable charges (4%).", "lines": [{"line": "F 1s", "atom": "F1", "which": "the defect's own F", "neighbours_in_r²SCAN": "4 Zn at 2.11 to 2.32 Å", "Bader_charge_in_r²SCAN_e": -0.81, "against": "the line of F_O(+1) in the same crystal", "shift_eV": {"r²SCAN": -0.51, "HSE06": -0.53, "PBEsol": -0.47}, "agreement_between_methods": "The three methods agree on the sign. They span 0.06 eV, or 12% of their mean size.", "parts_in_r²SCAN_eV": {"initial_state": -0.5, "screening": -0.01}, "alignment_and_images_included_in_r²SCAN_eV": -0.36, "reference_sites_in_r²SCAN": [{"neighbours": "4 Zn at 2.16 to 2.20 Å", "Bader_charge_e": -0.8}]}, {"line": "N 1s", "atom": "N2", "which": "the defect's own N", "neighbours_in_r²SCAN": "4 Zn at 1.88 to 1.94 Å", "Bader_charge_in_r²SCAN_e": -1.48, "against": "the line of N_O(-1) in the same crystal", "shift_eV": {"r²SCAN": 0.59, "HSE06": 0.61, "PBEsol": 0.55}, "agreement_between_methods": "The three methods agree on the sign. They span 0.06 eV, or 10% of their mean size.", "parts_in_r²SCAN_eV": {"initial_state": 0.57, "screening": 0.02}, "alignment_and_images_included_in_r²SCAN_eV": 0.37, "reference_sites_in_r²SCAN": [{"neighbours": "4 Zn at 1.91 Å", "Bader_charge_e": -1.48}]}, {"line": "Zn 2p", "atom": "Zn3", "which": "the Zn whose bonds the defect changes most, or one of several such, which is on or near a site of its own, 1.9 Å from the nearest part of the defect", "neighbours_in_r²SCAN": "1 N at 1.88 Å, 2 O at 1.96 Å and 1 F at 2.32 Å", "Bader_charge_in_r²SCAN_e": 1.18, "against": "the line of Zn in the perfect crystal", "shift_eV": {"r²SCAN": -0.02, "HSE06": -0.06, "PBEsol": 0.0}, "agreement_between_methods": "The three methods agree that it's within 0.1 eV of zero. They span 0.06 eV.", "parts_in_r²SCAN_eV": {"initial_state": 0.29, "screening": -0.31}, "alignment_and_images_included_in_r²SCAN_eV": 0.01, "reference_sites_in_r²SCAN": [{"neighbours": "4 O at 1.97 to 1.98 Å", "Bader_charge_e": 1.27}]}], "structure_in_r²SCAN": {"shape": "One F lies on a 4-fold site of O, with 4 Zn at 2.11 to 2.32 Å. One N lies on a 4-fold site of O, with 4 Zn at 1.88 to 1.94 Å. Those two atoms are 3.29 Å apart.", "largest_force_eV_per_Å": 0.02, "triplet_above_the_closed_shell_at_this_structure_and_k_point_eV": 1.78, "nearest_and_most_shifted_atoms": {"columns": "atom, x, y and z (Å from the defect's middle), Bader charge (e), and initial-state shift (eV; F 1s, N 1s, O 1s and Zn 2p) from its own site in the perfect crystal, or for one of the defect's own atoms from its reference", "rows": ["F1 -0.835 0.484 1.329 -0.81 -0.50", "N2 0.836 -0.484 -1.329 -1.48 +0.57", "Zn3 -0.761 0.439 -0.988 +1.18 +0.29", "Zn4 0.816 -2.309 -0.770 +1.21 -0.29", "Zn5 2.406 0.447 -0.768 +1.21 -0.29", "Zn6 0.843 -0.483 -3.270 +1.20 -0.22", "Zn7 -0.807 2.514 1.912 +1.28 +0.55", "Zn8 -2.578 -0.562 1.910 +1.28 +0.55", "Zn9 0.977 -0.566 1.839 +1.28 +0.47", "O10 0.813 -0.472 3.795 -1.27 +0.14", "O11 -2.417 -0.476 3.838 -1.27 +0.19", "O12 -0.805 2.331 3.841 -1.27 +0.19", "Zn13 -0.793 0.456 4.449 +1.28 +0.10", "O14 -4.046 0.478 1.223 -1.27 +0.19", "O15 2.476 0.490 1.257 -1.27 -0.02", "O16 0.815 -2.392 1.256 -1.27 -0.01"]}, "references": {"F_O(+1)": "One F lies on a 4-fold site of O, with 4 Zn at 2.16 to 2.20 Å.", "N_O(-1)": "One N lies on a 4-fold site of O, with 4 Zn at 1.91 Å."}, "primitive_cell_Å": ["3.2354 0.0000 0.0000", "-1.6177 2.8020 0.0000", "0.0000 0.0000 5.2115"], "supercell_matrix": [[2, 4, -1], [1, -3, -1], [-4, -3, -1]], "nearest_image_Å": 12.4}, "run_times": ["r²SCAN relaxation in VASP, with core levels and a triplet's single point, 3 runs (140 atoms): 571 to 726 s each on 16 vCPUs (AMD EPYC, Intel Xeon).", "r²SCAN relaxation of the perfect cell in VASP, with core levels (140 atoms): 606 s on 16 vCPUs (AMD EPYC).", "r²SCAN single point in VASP, and its Bader charges in critic2, 4 runs (140 atoms): 334 to 525 s each on 16 vCPUs (AMD EPYC).", "r²SCAN single points without a core hole and with each, in VASP, from a semilocal warm-up, 5 runs (140 atoms): 648 to 1,407 s each on 16 vCPUs (AMD EPYC, Intel Xeon).", "HSE06 single point without a core hole, in VASP, from a semilocal warm-up, 4 runs (140 atoms): 999 to 1,463 s each on 16 vCPUs (AMD EPYC, Intel Xeon).", "HSE06 single point with a core hole, in VASP, from a semilocal warm-up, 7 runs (140 atoms): 1,057 to 1,996 s each on 16 vCPUs (AMD EPYC, Intel Xeon).", "PBEsol single points without a core hole and with each, in VASP, from a semilocal warm-up, 5 runs (140 atoms): 322 to 741 s each on 16 vCPUs (AMD EPYC).", "PBEsol single point without a core hole, in VASP, from a semilocal warm-up (140 atoms): 241 s on 16 vCPUs (AMD EPYC)."]}